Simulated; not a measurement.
{"property": "capture of carriers at a defect's level", "host": "β-Ga₂O₃", "formula": "Ga2O3", "space_group": "C2/m", "defect": "Li on a site of Ga next to Zr on a site of Ga", "symbol": "Li_Ga–Zr_Ga", "level": "(+1/0)", "lies_on": "site 1 of Ga's 2 kinds (4 O at a mean 1.84 Å in the crystal) and site 2 of Ga's 2 kinds (6 O at a mean 2.00 Å in the crystal)", "series": ["Capture at the levels of Li_Ga–Zr_Ga in β-Ga₂O₃", "Capture at the (+1/0) level of Li_Ga in β-Ga₂O₃, alone and with a neighbouring defect", "Capture at the (+1/0) level of Zr_Ga in β-Ga₂O₃, alone and with a neighbouring defect"], "method": "Every value is calculated by DFT, and not measured, in our plane-wave PAW DFT code. Each is under its method's name: the screened hybrid HSE06; DD-r²SCAN, which is r²SCAN with a share of 1/ε∞ = 0.265 of unscreened exact exchange; the middle-range hybrid HISS; or plain r²SCAN, whose gap is too narrow. The cell has 170 sites, on r²SCAN's lattice, with one mean-value k-point and smooth cutoffs centred on 510 eV (HSE06 and HISS) and 540 eV (DD-r²SCAN and r²SCAN). Each charge's start came from a search of many sites, shapes and spins in r²SCAN and HSE06, on an earlier build. HSE06 relaxed those starts. To find two states that a downhill path joins, one charge's structure is then given the other charge and relaxed. Each method relaxed both states at those spins, and followed each along the line through the minima, with closed shells kept unpolarised. Lower electronic states were searched for at both minima's structures, and not at the other points. The points take a looser SCF tolerance than the default, which moved a test's energy by under 0.2 meV. Where the carrier leaves its orbital on the defect, the difference of the two curves is extended as a straight line. Levels have Kumagai and Oba's correction (Phys. Rev. B 89, 195205), and count from that method's own band edges. The ions beyond the cell are added, as a second vibration that a point charge displaces, to the relaxation energies, Huang–Rhys factors, light, barriers and cross-sections. Cross-sections follow Alkauskas, Yan and Van de Walle (Phys. Rev. B 90, 075202), on each method's anharmonic curves. All take HSE06's electron–phonon coupling with the bands within 26 meV of the edge, uncorrected for the cell's charge, and a point charge's Sommerfeld factor at HSE06's harmonic mean mass. That analysis is by our own code. There is no spin–orbit coupling, dispersion term, vibrational entropy or narrowing of the gap by vibrations.", "lab_check": {"result": "This kind missed most of the marks that were set before it was compared with measurements. Only its levels passed. The figures are HSE06's, mostly for Si, Ge and GaN, and no gate oxide or silicon nitride was checked.", "levels": "Passed in HSE06 and DD-r²SCAN, and missed in the other two. 55 of 57 were found, and missed by 0.13 eV on average (10% of the gap), and by up to 0.67. DD-r²SCAN's missed by 0.13, HISS's by 0.18 and r²SCAN's by 0.28. Differences within a host missed by 0.14 eV, which is 90% of their mean size, though those over 0.2 eV had the right sign in 93% of pairs. The only three in oxides (Ga₂O₃ and ZnO) were all about 0.4 eV too shallow (34 to 71% of their depth). HSE06's gaps of GaN and AlN are 8% too narrow, and the other hybrids' 5 to 16% too wide. Oxides' gaps may be further off.", "relaxation_energies": "Missed. 20 were too large by 0.17 eV on average (53% of the measured mean), as an offset and not a factor, and the other hybrids' were larger still. In GaN about 0.07 eV of that comes from how the measured ones are defined. Changes within a host were good to 28%, and those over 0.1 eV had the right sign in 96% of pairs. Ten phonon energies were 37% too low, largely as they leave out the ions beyond the cell.", "light": "Missed. All 16 energies were too low, by 0.45 eV on average (17%; DD-r²SCAN's missed by 12% and HISS's by 11%) and by up to 1.3 in ZnO, though changes over 0.2 eV within a host all had the right sign. Ten widths in GaN were within 11% on average, but their order was unreliable.", "cross_sections": "Missed badly. 30 of 44 got a value. The 16 that release under three times their relaxation energy were off by a median factor of 10, and by up to 10⁵. The other 14 were off by a median factor of about 6,000, and by up to 10¹⁰ or more, nearly all too low, as were all 7 at attractive centres.", "barriers": "Missed. The cross-sections' own had a value for only 11, which missed by 0.02 eV on average, or as much as their size. Of the 16 classical barriers on the curves, 8 were under 0.1 eV, and the rest were 0.12 to 2.3 eV. So a high barrier or a small cross-section here doesn't show that the real capture is slow."}, "known_error": "A random sample, of 69 levels of 25 defects, was repeated in HSE06 in a cell about twice as large, at one k-point. In gaps over 2 eV the levels moved by 0.3% of the gap on average, the relaxation energies by 1.5% of their mean and the barriers by 5% of theirs. In narrower gaps those were 1.3%, 7% and 27%, the last mostly in a few cases. Cross-sections typically moved under twofold, but at worst by over 10⁵ (in Ge). By the later, fuller set of those repeats, about one in nine distances between the minima, and one in seven Huang–Rhys factors, moved by 10% or more. Searching 26 crossings in all coordinates changed their barriers by about 20% of their mean, and lowered 5 by over 0.1 eV. In a small cell, VASP's HSE06 repeated 172 sums of the two relaxation energies to 0.3% of their mean in the wider gaps, and to 0.5% in the narrower. In one more it ended in another electronic state, and was 55% higher. A barrier that rests on an extended curve is rough. Searching 61 defects again, with three times the random moves, found a lower state at 7 of their 183 stable charges (4%).", "definitions": "Q is the mass-weighted distance along the straight line from the higher charge's minimum (x = 0) to the lower's (x = 1). A charge's relaxation energy is its energy at the other's structure above its own minimum. Its phonon energy is from the cell's curvature along Q about that minimum, and its Huang–Rhys factor counts the phonons in its relaxation. A barrier on the curves is the least classical energy at which the two states meet, with the carrier at its band's edge. Tunnelling or a crossing off the line can make a real activation energy far lower, and a repulsive centre's field adds to it. Marcus's is (released − λ)²/4λ, for the mean relaxation energy λ, where the two are within twofold. A capture is inverted if it releases more than the final charge's relaxation energy. Light's energies are vertical ones, between the level and that band's edge. They're given where they lie in the gap and both charges keep the carrier on the defect, and don't show that it glows. A width is at half height, for a Gaussian. It takes one vibration along the line for all those in the cell, and so is narrower than they would give wherever soft and stiff ones both take part. A cross-section is for direct capture by many phonons alone, into one final structure, and is the coefficient over √(3kT/m), with the density-of-states mass. It leaves out capture through excited or hydrogen-like states, other vibrations, Auger capture and light, so a real one can be far larger. The carrier is taken to be in its band, though many oxides trap holes by themselves. A host's atom between the sites, with an empty site beside it, has sometimes just swung aside by about 1 Å, with its bonds whole. A small v is a vacancy.", "notes_with_values_in_HSE06_unless_they_name_another_method": ["In this host HSE06 traps a hole with no defect, about 0.24 eV from its band's edge. So a defect binds one only by as much as its level is deeper than that.", "Some of these results are doubtful; see the notes after them."], "band_gap_eV": {"HSE06": 4.21, "DD-r²SCAN": 5.54, "HISS": 5.39, "r²SCAN": 3.02}, "level_above_valence_band_eV": {"HSE06": 0.9, "DD-r²SCAN": 1.69, "HISS": 1.52, "r²SCAN": 0.15}, "distance_between_the_minima_u½Å": {"HSE06": 2.68, "DD-r²SCAN": 2.66, "HISS": 2.67, "r²SCAN": 2.58}, "longest_move_of_an_atom_Å": {"HSE06": 0.24, "DD-r²SCAN": 0.17, "HISS": 0.17, "r²SCAN": 0.28}, "part_of_each_relaxation_energy_from_ions_beyond_the_cell_eV": 0.3, "states": [{"charge": 1, "net_spin_μB": 2, "structure_in_HSE06": "One Li lies on a 4-fold site of Ga, with 4 O at 1.83 to 1.96 Å. One Zr lies on a 6-fold site of Ga, with 6 O at 1.92 to 2.25 Å. Those two atoms are 3.26 Å apart.", "relaxation_is_a_rough_one_from_an_extended_curve_in": "r²SCAN", "relaxation_energy_eV": {"HSE06": 1.12, "DD-r²SCAN": 1.33, "HISS": 1.4, "r²SCAN": 0.73}, "phonon_energy_meV": {"HSE06": 34, "DD-r²SCAN": 35, "HISS": 36, "r²SCAN": 29}, "Huang_Rhys_factor": {"HSE06": 28.0, "DD-r²SCAN": 33.0, "HISS": 35.0, "r²SCAN": 19.0}}, {"charge": 0, "net_spin_μB": 1, "structure_in_HSE06": "One Li lies on a 4-fold site of Ga, with 4 O at 1.86 to 1.94 Å. One Zr lies on a 6-fold site of Ga, with 6 O at 1.92 to 2.29 Å. Those two atoms are 3.16 Å apart.", "relaxation_energy_eV": {"HSE06": 1.38, "DD-r²SCAN": 1.49, "HISS": 1.54, "r²SCAN": 0.96}, "phonon_energy_meV": {"HSE06": 36, "DD-r²SCAN": 39, "HISS": 40, "r²SCAN": 32}, "Huang_Rhys_factor": {"HSE06": 34.0, "DD-r²SCAN": 35.0, "HISS": 35.0, "r²SCAN": 24.0}}], "electron_capture": {"reaction": "Li_Ga–Zr_Ga(+1) + e⁻ → Li_Ga–Zr_Ga(0)", "centre": "attractive", "energy_released_eV": {"HSE06": 3.31, "DD-r²SCAN": 3.85, "HISS": 3.87, "r²SCAN": 2.87}, "barrier_rests_on_an_extended_curve_in": "HSE06, DD-r²SCAN, HISS and r²SCAN", "barrier_on_the_curves_eV": {"HSE06": "0.6 to 1.0, by where the extension begins"}, "Marcus's_barrier_eV": {"HSE06": 0.84, "DD-r²SCAN": 1.05, "HISS": 0.98, "r²SCAN": 1.21}, "emitted_light_eV": {"HSE06": 1.92, "DD-r²SCAN": 2.36, "HISS": 2.33, "r²SCAN": 1.91}, "its_width_at_0_K_eV": {"DD-r²SCAN": 0.62, "HISS": 0.63, "r²SCAN": 0.45}, "absorbed_light_that_frees_the_carrier_eV": {"DD-r²SCAN": 5.18, "HISS": 5.27}, "doubts_on_the_cross_section": "An attractive centre often captures much faster through its hydrogen-like states.", "direct_multiphonon_cross_section_at_300_K_cm²": {"DD-r²SCAN": 3e-24, "HISS": 6.8e-24, "r²SCAN": "under 1e-24"}, "its_range_among_the_hybrids_in_decades": 0.4, "in_HSE06": {"coupling_eV_per_u½Å": 0.0076, "coupling_taken_at": "Li_Ga–Zr_Ga(0)", "Sommerfeld_factor_at_300_K": 7.7}}, "hole_capture": {"reaction": "Li_Ga–Zr_Ga(0) + h⁺ → Li_Ga–Zr_Ga(+1)", "centre": "neutral", "energy_released_eV": {"HSE06": 0.9, "DD-r²SCAN": 1.69, "HISS": 1.52, "r²SCAN": 0.15}, "barrier_rests_on_an_extended_curve_in": "DD-r²SCAN, HISS and r²SCAN", "barrier_on_the_curves_eV": {"HSE06": 0.02, "DD-r²SCAN": 0.03, "HISS": 0.0}, "Marcus's_barrier_eV": {"HSE06": 0.02, "DD-r²SCAN": 0.01, "HISS": 0.0, "r²SCAN": 0.14}, "emitted_light_eV": {"DD-r²SCAN": 0.36, "HISS": 0.12}, "absorbed_light_that_frees_the_carrier_eV": {"HSE06": 2.28, "DD-r²SCAN": 3.19, "HISS": 3.06, "r²SCAN": 1.11}, "doubts_on_the_cross_section": "The coupling was taken at a minimum beyond the stretch over which the curves follow one orbital, so it may be another orbital's.", "direct_multiphonon_cross_section_at_300_K_cm²": {"HSE06": 8e-15, "DD-r²SCAN": 5.7e-15, "HISS": 1.1e-14, "r²SCAN": 8.4e-17}, "its_range_among_the_hybrids_in_decades": 0.3, "in_HSE06": {"coupling_eV_per_u½Å": 0.02, "coupling_taken_at": "Li_Ga–Zr_Ga(+1)", "Sommerfeld_factor_at_300_K": 1.0, "coefficient_at_300_K_cm³_per_s": 4.8e-08, "cross_section_cm²": {"150 K": 1.2e-14, "450 K": 6.2e-15}, "its_activation_energy_near_300_K_eV": -0.02}}, "agreement_between_methods": {"the_level_lies": {"in the gap's lower half": "HSE06, DD-r²SCAN, HISS and r²SCAN"}, "the_lower_barrier_on_the_curves_is": {"the hole's": "DD-r²SCAN, HISS and r²SCAN"}, "the_electron's_capture_is": {"inverted": "HSE06, DD-r²SCAN, HISS and r²SCAN"}, "the_hole's_capture_is": {"not inverted": "HSE06 and r²SCAN", "inverted": "DD-r²SCAN and HISS"}, "range_of_λ_among_the_hybrids_as_percent_of_its_mean": 16}, "atoms_in_HSE06": {"orbital_that_takes_the_carrier": "By Löwdin's projections at x = 0.5 and one k-point, which can make like atoms differ, it has 69% on O4 (mostly p) and 13% on O10 (mostly p), and 2% on the half of the atoms that is furthest from the defect.", "bonds_and_near_distances_that_change_most_Å_from_+1_to_0": ["O4–O10 2.46 → 2.90", "O4–Ga3 2.018 → 1.865", "O4–Li1 1.964 → 1.855", "Ga1–O4 1.891 → 1.787", "Ga3–O12 1.957 → 2.051", "Ga2–O10 2.012 → 1.956", "Ga3–O11 2.048 → 2.098"], "columns": "atom | place at x = 0, in Å from the defect's middle | move to x = 1, in Å | moments at x = 0 and 1, in μB | Bader charges likewise", "nearest_atoms": ["Li1 | 0.00 -0.74 1.45 | 0.08 0.08 0.02 | 0.01 0.01 | 0.89 0.89", "Zr1 | 0.00 0.74 -1.45 | 0.03 0.01 0.09 | 0.00 0.00 | 2.71 2.70", "O1 | -1.30 -0.70 2.75 | 0.01 0.00 0.00 | 0.00 0.00 | -1.37 -1.37", "O2 | -0.29 -0.83 -0.39 | -0.03 -0.03 0.00 | 0.01 0.01 | -1.33 -1.32", "O3 | 1.13 -2.25 1.78 | 0.00 0.00 -0.02 | 0.77 0.78 | -0.83 -0.82", "O4 | 1.12 0.84 1.77 | 0.05 0.00 -0.24 | 0.75 0.00 | -0.85 -1.38", "O5 | -0.29 2.41 -0.33 | -0.04 0.05 0.00 | 0.01 0.00 | -1.34 -1.35", "O6 | 2.03 0.81 -1.15 | 0.04 0.00 -0.10 | 0.01 0.00 | -1.35 -1.35", "O7 | -1.95 0.81 -2.27 | 0.03 0.00 0.01 | 0.00 0.00 | -1.37 -1.37", "O8 | 0.18 -0.74 -3.04 | 0.01 0.01 0.03 | 0.00 0.00 | -1.37 -1.37", "O9 | 0.18 2.37 -3.00 | 0.00 0.00 0.01 | 0.00 0.00 | -1.37 -1.37", "Ga1 | 0.12 2.41 1.46 | 0.08 -0.07 0.01 | 0.01 0.00 | 1.98 1.97", "O10 | 0.60 0.82 4.17 | -0.05 0.00 0.20 | 0.15 0.00 | -1.25 -1.34", "Ga2 | -1.41 0.77 4.04 | 0.03 0.00 0.01 | 0.00 0.00 | 2.05 2.05", "O11 | 2.92 -0.70 3.39 | -0.03 -0.02 -0.01 | 0.00 0.00 | -1.34 -1.34", "Ga3 | 3.12 0.81 2.02 | -0.14 0.01 -0.07 | 0.01 0.00 | 2.05 2.04", "O12 | 4.97 0.81 2.67 | -0.06 0.00 -0.01 | 0.00 0.00 | -1.35 -1.34"]}, "curves_in_HSE06": {"columns": "x | Q in u½Å | the cell's energy in eV above its own minimum, of Li_Ga–Zr_Ga(+1) | of Li_Ga–Zr_Ga(0). Brackets mark a point that the curve leaves out, as one charge's electrons are changing their state there or before it, and a dash one that wasn't obtained.", "points": ["-1.47 | -3.93 | 2.642 | –", "-1.11 | -2.99 | 1.429 | –", "-0.75 | -2.02 | 0.618 | –", "-0.38 | -1.03 | 0.152 | (1.515)", "0.00 | 0.00 | 0.000 | (1.086)", "0.25 | 0.67 | 0.061 | 0.632", "0.50 | 1.34 | 0.235 | 0.280", "0.75 | 2.01 | 0.505 | 0.070", "1.00 | 2.68 | 0.826 | 0.000", "1.35 | 3.64 | (1.143) | 0.138", "1.74 | 4.67 | – | 0.598", "2.13 | 5.73 | – | 1.397", "2.55 | 6.84 | – | 2.596"]}, "repeats": {"HSE06_in_80_sites_at_one_k_point": {"note": "A relaxation energy is a rough one, from an extended curve.", "level_above_valence_band_eV": 0.9, "distance_u½Å": 2.51, "relaxation_energies_eV": [1.17, 1.37], "barriers_eV": {"hole": 0.02}}}, "host_crystal": {"primitive_cell_Å": ["0.0000 3.0398 0.0000", "-1.3888 0.0000 5.6410", "6.1283 -1.5199 0.0022"], "supercell_matrix": [[-2, -2, -1], [-4, 1, 0], [1, -1, -2]], "nearest_image_Å": 12.6, "means_over_directions_in_r²SCAN": {"optical_permittivity": 3.78, "static_permittivity": 11.0, "mean_longitudinal_optical_phonon_meV": 80}, "masses_of_one_band_and_valley_in_HSE06": {"electron": {"density_of_states": 0.27, "harmonic_mean": 0.27}, "hole": {"density_of_states": 3.7, "harmonic_mean": 3.6}}}, "notes_on_the_results": {"notes_with_values_in_HSE06_unless_they_name_another_method": ["When the search's Li_Ga–Zr_Ga(+1), which is 0.10 eV above the lowest, was given an electron, it relaxed to a state 0.27 eV above the lowest Li_Ga–Zr_Ga(0).", "In HSE06 the range of the electron's barrier includes an extension from a point at which two orbitals seem to mix, which tends to be too high.", "In HSE06 the carrier changes its orbital on the defect between the minima. The curves keep to one orbital, so barriers beyond that change are less sure."]}, "run_times": ["HSE06 relaxation and search for lower electronic states in our DFT code, 4 runs (170 atoms): 38 to 44 s each on one H100.", "HSE06 in our DFT code: both charges' relaxations, the points of both curves, and the searches for lower electronic states, 2 runs (80 to 170 atoms): 118 to 238 s each on one H100.", "HSE06 relaxation of the perfect supercell, and band edges in the primitive cell, in our DFT code, 2 runs (80 to 170 atoms): 13 to 19 s each on one H200.", "HSE06 electron–phonon couplings with the band edges in our DFT code (170 atoms): 208 s on one H100.", "DD-r²SCAN in our DFT code: both charges' relaxations, the points of both curves, and the searches for lower electronic states (170 atoms): 349 s on one H100.", "DD-r²SCAN relaxation of the perfect supercell, and band edges in the primitive cell, in our DFT code (170 atoms): 17 s on one H200.", "HISS in our DFT code: both charges' relaxations, the points of both curves, and the searches for lower electronic states (170 atoms): 360 s on one H100.", "HISS relaxation of the perfect supercell, and band edges in the primitive cell, in our DFT code (170 atoms): 51 s on one H200.", "r²SCAN in our DFT code: both charges' relaxations, the points of both curves, and the searches for lower electronic states (170 atoms): 1,508 s on 32 vCPUs (AMD EPYC 9755).", "r²SCAN relaxation of the perfect supercell, and band edges in the primitive cell, in our DFT code (170 atoms): 20 s on 32 vCPUs (AMD EPYC)."]}